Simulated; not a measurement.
{"formula": "TaBr2Cl2", "space_group": "Immm", "property": "electric field gradients and quadrupole couplings", "method": {"name": "r²SCAN+rVV10", "program": "dft", "known_error": "In our tests on 74 crystals, 83 quadrupole couplings of various elements lay typically 10% from the measured ones, and within 25% four times in five, though small ones can be far off."}, "notes": ["The gradients are for atoms at rest. Vzz is the tensor's principal value of largest size. A coupling is the size of eQVzz/h, for the isotope's tabulated quadrupole moment Q (Stone, IAEA, INDC(NDS)-0833, 2021). A site's number counts its element's sites in the structure's order.", "Spin–orbit coupling is left out, which can move the gradients at and beside Ta. In our tests it moved some heavy elements' by next to nothing, and Bi's in Bi₂Se₃ by over half.", "The remaining notes are on the crystal's structure and ground state.", "The gap of a halide in r²SCAN+rVV10 is typically 25 to 35% too narrow, by our tests."], "values": {"sites": {"Ta": {"Vzz_1e21_V_per_m2": -16.3, "asymmetry": 0.55, "isotope": "181Ta", "quadrupole_coupling_size_MHz": 1251, "highest_NQR_line_MHz": 260}, "Br1": {"Vzz_1e21_V_per_m2": -20.6, "asymmetry": 0.15, "isotope": "79Br", "quadrupole_coupling_size_MHz": 153, "highest_NQR_line_MHz": 77.0}, "Br2": {"Vzz_1e21_V_per_m2": -25.8, "asymmetry": 0.5, "isotope": "79Br", "quadrupole_coupling_size_MHz": 192, "highest_NQR_line_MHz": 100}, "Cl": {"Vzz_1e21_V_per_m2": 5.15, "asymmetry": 0.22, "Vzz_axis": "along b (towards a neighbouring Ta)", "isotope": "35Cl", "quadrupole_coupling_size_MHz": 10.2, "highest_NQR_line_MHz": 5.13}}}, "structure": {"cell": {"a": 7.018, "b": 8.089, "c": 9.356}, "sites": [["Ta", "4e", 0.2145, 0, 0], ["Br", "4i", 0, 0, 0.2214], ["Br", "4j", 0.5, 0, 0.1905], ["Cl", "8n", 0.2404, 0.2844, 0]], "relaxed_in": "r²SCAN+rVV10", "starting_structure": "a calculated one from the Alexandria database"}, "ground_state": {"method": "r²SCAN+rVV10", "program": "dft", "energy_above_hull_meV_per_atom": 0, "magnetic_order": "none"}, "notes_on_the_results": {"notes": ["By Löwdin's projections, Cl's p orbital along the axis of Vzz holds 1.71 electrons, and the two across it 1.81 each on average. These counts move charge from anions to cations, so they compare only between sites with like neighbours, and to about 0.03 electron. In our tests an imbalance of under 0.2 electron followed the gradient poorly."]}, "run_times": {"this_property": ["r²SCAN+rVV10 single point with electric field gradients (10 atoms, 144 k-points): 16 s on 4 vCPUs (Intel Xeon).", "r²SCAN+rVV10 single point (10 atoms, 144 k-points): 28 s on 4 vCPUs (Intel Xeon).", "Together these used 2.9 vCPU-minutes."]}}